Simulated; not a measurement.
{"formula": "Sr2PdSn", "space_group": "Amm2", "property": "electric field gradients and quadrupole couplings", "method": {"name": "r²SCAN", "program": "our DFT code", "known_error": "In our tests on 74 crystals, 83 quadrupole couplings of various elements lay typically 10% from the measured ones, and within 25% four times in five, though small ones can be far off."}, "notes": ["The gradients are for atoms at rest. Vzz is the tensor's principal value of largest size. A coupling is the size of eQVzz/h, for the isotope's tabulated quadrupole moment Q (Stone, IAEA, INDC(NDS)-0833, 2021). A site's number counts its element's sites in the structure's order.", "Spin–orbit coupling is left out, which can move the gradients at and beside Sn. In our tests it moved some heavy elements' by next to nothing, and Bi's in Bi₂Se₃ by over half.", "The gradient at Pd is what is left of large parts that cancel. In our repeats of gradients over 0.3 × 10²¹ V/m² that passed our other checks, our DFT code's and VASP's sizes differed by over a quarter at 3 of 36 sites of Pd and 12 of 55 of Pt."], "caution": "Some of these results are doubtful; see the notes after them.", "values": {"sites": {"Sr1": {"Vzz_1e21_V_per_m2": 2.46, "asymmetry": 0.85, "isotope": "87Sr", "quadrupole_coupling_size_MHz": 18.1, "highest_NQR_line_MHz": 2.84}, "Sr2": {"Vzz_1e21_V_per_m2": 5.51, "asymmetry": 0.48, "isotope": "87Sr", "quadrupole_coupling_size_MHz": 40.6, "highest_NQR_line_MHz": 6.64}, "Pd": {"Vzz_1e21_V_per_m2": -11.0, "asymmetry": 0.09, "Vzz_axis": "along a", "isotope": "105Pd", "quadrupole_coupling_size_MHz": 175, "highest_NQR_line_MHz": 52.5}, "Sn": {"Vzz_1e21_V_per_m2": -8.26, "asymmetry": 0.25}}}, "structure": {"cell": {"a": 4.709, "b": 4.943, "c": 11.067}, "sites": [["Sr", "2a", 0, 0, 0], ["Sr", "2b", 0.5, 0, 0.2869], ["Pd", "2a", 0, 0, 0.7039], ["Sn", "2b", 0.5, 0, 0.5904]], "relaxed_in": "r²SCAN", "starting_structure": "a calculated one from the Alexandria database"}, "ground_state": {"method": "r²SCAN", "program": "our DFT code", "energy_above_hull_meV_per_atom": 106, "magnetic_order": "none"}, "notes_on_the_results": {"notes": ["By Löwdin's projections, Pd's d orbitals hold 9.44 electrons, and dxy + dx²−y² − (dxz + dyz)/2 − dz² is +0.10, with z along the axis of Vzz. These counts move charge from anions to cations, so they compare only between sites with like neighbours, and to about 0.03 electron. A positive imbalance makes Vzz more positive, but uneven p orbitals, which aren't counted, often outweigh it.", "At Sr1, Sr2 and Sn, a coarser mesh of k-points may change the gradient by up to a quarter, or by 0.04 × 10²¹ V/m² where it is small.", "Where the asymmetry is near 1, Vzz's sign and axis say little."]}, "run_times": {"this_property": ["Our DFT code, r²SCAN single point with electric field gradients, 2 runs (4 atoms): 22 s (3,360 k-points) and 40 s (7,800 k-points) on 16 vCPUs (AMD EPYC).", "Our DFT code, r²SCAN single point (4 atoms, 1,760 k-points): 51 s on 4 vCPUs (AMD EPYC).", "Together these used 20 vCPU-minutes."]}}